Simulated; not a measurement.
{"material": "amorphous Si₆₄Ca₃₆ oxynitride with 44% N", "family": "silicate glasses and oxynitrides", "design": {"base": "Si", "second": "Ca", "second_percent": 36, "third": null, "third_percent": 0, "fourth": null, "fourth_percent": 0, "nitrogen": 44}, "nominal_atomic_percent": {"Ca": 15.36, "N": 25.23, "O": 32.11, "Si": 27.3}, "method": "One cell of this glass, which learned potentials quenched from the melt and DFT then relaxed. One cell's values scatter about the glass's. Springs kept the hot anions from pairing. So fast a quench leaves more disorder than a real glass has, and the composition may really crystallise or unmix. VASP then calculated the cells in r²SCAN+rVV10 at one k-point, without spin. A cell counts as relaxed if no force is over 0.15 eV/Å. A learned potential proposes how the ions follow a strain or a field, and directions in which it slides are pinned. That can leave one cell's modulus a fifth too high. The moduli are Voigt's averages, an upper bound. Neighbours are counted within 1.32 times the cation's usual distance to its three nearest anions, and their means are over the cations. The mean bond length averages each kind of bond's median. The formation energy is from the elements' crystals and molecules, whose runs had their own cutoff and k-meshes, with no correction. The electrons' responses are plain r²SCAN's. The spectrum is of independent electrons on a finer mesh, with the empty bands raised by HSE06's shift. Tauc's line is fitted where α is 30,000 to 200,000 per cm, and no gap is given where it ends well below the cells' lowest transitions. The index is at 633 nm, from ε∞ in a finite field, with that spectrum's dispersion.", "check_against_measurements": {"summary": "Against measurements on dense films and bulk glasses of oxides and oxynitrides, this method's mean error, and its root-mean-square error in a change, were: density 1% low and 5% (45 cases); Young's modulus 18% low and 21% (29 cases); index 1% high and 3% (34 cases); dielectric constant κ 3% low and 37% (76 cases); Tauc gap 13% low and 23% (31 cases, and 1 with no value). Over amorphous materials of all sorts, they were 1% high and 2% for 50 bond lengths, and 1% high and 13% for 53 coordination numbers. No formation energy or thermal conductivity was compared.", "properties": {"density": {"bar": "met", "least_change_taken_as_resolved": "12%"}, "Young's modulus": {"bar": "missed, with an error in a change of 21% (23% among films), against a bar of 11% and 64% for predicting no change", "least_change_taken_as_resolved": "26%"}, "refractive index": {"bar": "missed, with an error in a change of 4.1% among films, against a bar of 3.5% and 19% for predicting no change", "least_change_taken_as_resolved": "7%"}, "dielectric constant κ": {"bar": "missed, with an error in a change of 37% (45% among films), against a bar of 15% and 90% for predicting no change", "least_change_taken_as_resolved": "45%"}, "Tauc gap": {"bar": "missed, with an error in a change of 23%, against a bar of 9% and 39% for predicting no change", "least_change_taken_as_resolved": "26%"}, "mean bond length": {"bar": "missed, with an error in a change of 2.7% among films, against a bar of 2% and 22% for predicting no change", "least_change_taken_as_resolved": "4%"}, "mean coordination number": {"bar": "missed, with an error in a change of 13% (15% among films), against a bar of 10% and 69% for predicting no change", "least_change_taken_as_resolved": "17%"}}}, "atoms_in_the_cell": {"Ca": 16, "N": 26, "O": 33, "Si": 28}, "density_g_per_cm3": 2.832, "youngs_modulus_gpa": 96.926, "mean_coordination": 4.568, "mean_bond_length_angstrom": 2.017, "formation_energy_ev_per_atom": -2.275, "bulk_modulus_gpa": 71.855, "shear_modulus_gpa": 38.005, "failures": [], "structure_from_the_learned_potential": {"cubic_cell_side_angstrom": 11.099, "positions_angstrom": {"Ca": [[8.721, 10.662, 7.196], [7.715, 7.656, 1.336], [7.318, 3.939, 1.018], [9.785, 4.843, 10.192], [4.03, 8.062, 3.578], [9.479, 5.837, 4.678], [3.88, 5.813, 6.18], [1.408, 10.148, 7.091], [4.035, 0.182, 9.256], [7.788, 4.2, 7.415], [2.11, 2.796, 1.394], [4.01, 5.727, 0.7], [10.117, 1.253, 9.471], [1.4, 10.642, 3.474], [6.685, 10.299, 4.099], [0.332, 7.153, 1.84]], "N": [[3.413, 1.725, 6.336], [7.331, 6.225, 5.549], [8.211, 3.147, 9.572], [3.083, 3.5, 8.51], [3.989, 7.392, 7.988], [2.935, 4.483, 2.841], [5.654, 7.236, 10.965], [5.641, 9.353, 9.011], [10.026, 4.246, 6.304], [5.054, 5.922, 3.953], [0.491, 3.446, 3.034], [9.292, 2.545, 1.557], [10.24, 0.128, 0.392], [3.302, 8.82, 10.39], [5.409, 4.775, 9.651], [7.672, 0.357, 9.2], [1.339, 8.06, 8.45], [11.082, 7.14, 6.03], [10.096, 7.186, 8.737], [3.893, 10.196, 7.116], [3.91, 9.634, 1.789], [7.193, 6.59, 8.356], [3.939, 10.581, 4.327], [0.775, 2.664, 7.014], [6.229, 10.031, 0.191], [1.036, 5.315, 7.936]], "O": [[5.823, 8.374, 6.376], [2.551, 7.361, 1.47], [10.584, 10.039, 8.485], [2.65, 7.317, 5.22], [5.485, 2.086, 9.106], [5.672, 1.04, 5.75], [10.136, 5.144, 1.364], [9.899, 1.991, 4.892], [5.295, 4.12, 1.865], [9.767, 8.739, 1.719], [6.629, 1.677, 0.251], [10.335, 0.341, 3.015], [11.079, 8.584, 10.746], [0.698, 6.023, 3.751], [7.767, 5.87, 2.924], [2.608, 6.052, 9.906], [8.215, 8.81, 9.785], [0.165, 10.923, 5.414], [5.377, 3.61, 7.024], [0.869, 8.528, 3.746], [7.807, 5.839, 10.799], [5.563, 0.537, 2.408], [1.094, 3.935, 10.42], [4.886, 3.278, 4.46], [8.61, 10.752, 4.983], [9.334, 1.684, 7.376], [1.245, 9.697, 1.309], [2.02, 0.859, 8.537], [7.968, 0.163, 1.972], [6.529, 8.113, 3.487], [2.871, 1.01, 2.299], [1.768, 4.512, 5.401], [8.263, 8.413, 7.142]], "Si": [[10.311, 3.714, 2.069], [4.026, 11.056, 2.673], [10.716, 9.69, 0.821], [4.578, 4.445, 3.28], [1.953, 4.654, 9.259], [6.425, 6.096, 9.91], [9.468, 0.864, 1.688], [2.689, 8.9, 0.96], [10.999, 8.651, 9.173], [1.108, 7.354, 4.794], [9.979, 0.39, 4.616], [7.128, 1.896, 9.719], [8.491, 7.687, 8.624], [2.844, 7.572, 9.171], [5.094, 8.763, 10.612], [6.651, 6.505, 3.957], [2.288, 2.144, 7.585], [10.234, 2.527, 6.382], [1.538, 4.567, 3.731], [7.043, 7.328, 6.725], [4.764, 8.822, 7.583], [6.568, 0.32, 1.146], [4.873, 2.503, 5.857], [4.153, 0.162, 5.849], [7.054, 10.026, 9.742], [4.832, 3.573, 8.697], [0.621, 4.33, 6.603], [0.341, 6.858, 7.612]]}}, "structure_relaxed_by_dft": {"cubic_cell_side_angstrom": 11.08, "positions_angstrom": {"Ca": [[8.735, 10.627, 7.173], [7.71, 7.628, 1.338], [7.305, 3.934, 0.991], [9.771, 4.823, 10.168], [4.016, 8.051, 3.581], [9.468, 5.855, 4.668], [3.896, 5.802, 6.171], [1.399, 10.131, 7.086], [4.029, 0.157, 9.219], [7.783, 4.179, 7.389], [2.118, 2.808, 1.404], [4.007, 5.717, 0.72], [10.081, 1.271, 9.458], [1.396, 10.635, 3.471], [6.682, 10.278, 4.079], [0.33, 7.128, 1.829]], "N": [[3.409, 1.719, 6.341], [7.317, 6.201, 5.541], [8.188, 3.153, 9.538], [3.071, 3.497, 8.503], [3.985, 7.368, 7.976], [2.935, 4.488, 2.838], [5.645, 7.224, 10.965], [5.628, 9.33, 8.996], [10.011, 4.249, 6.291], [5.046, 5.922, 3.937], [0.488, 3.444, 3.041], [9.29, 2.551, 1.517], [10.216, 0.116, 0.378], [3.291, 8.804, 10.373], [5.385, 4.763, 9.67], [7.662, 0.358, 9.172], [1.336, 8.051, 8.441], [11.061, 7.146, 6.021], [10.075, 7.165, 8.729], [3.881, 10.167, 7.102], [3.914, 9.614, 1.78], [7.16, 6.581, 8.344], [3.93, 10.56, 4.315], [0.764, 2.661, 7.013], [6.222, 10.024, 0.192], [1.035, 5.309, 7.924]], "O": [[5.814, 8.366, 6.348], [2.543, 7.345, 1.471], [10.568, 10.027, 8.49], [2.652, 7.292, 5.221], [5.461, 2.073, 9.091], [5.665, 1.037, 5.741], [10.136, 5.15, 1.347], [9.873, 2.0, 4.869], [5.296, 4.103, 1.861], [9.745, 8.718, 1.734], [6.625, 1.681, 0.24], [10.327, 0.347, 2.999], [11.061, 8.547, 10.748], [0.695, 6.019, 3.754], [7.768, 5.851, 2.921], [2.593, 6.044, 9.901], [8.204, 8.797, 9.774], [0.155, 10.912, 5.41], [5.364, 3.609, 7.025], [0.894, 8.523, 3.732], [7.806, 5.838, 10.768], [5.55, 0.543, 2.399], [1.079, 3.92, 10.407], [4.878, 3.283, 4.464], [8.589, 10.738, 4.967], [9.297, 1.682, 7.349], [1.243, 9.685, 1.31], [2.015, 0.851, 8.537], [7.958, 0.187, 1.981], [6.532, 8.094, 3.477], [2.862, 1.005, 2.28], [1.781, 4.502, 5.397], [8.257, 8.388, 7.128]], "Si": [[10.313, 3.713, 2.045], [4.021, 11.035, 2.664], [10.693, 9.669, 0.829], [4.576, 4.439, 3.275], [1.943, 4.646, 9.247], [6.403, 6.088, 9.901], [9.46, 0.871, 1.67], [2.684, 8.884, 0.957], [10.975, 8.629, 9.175], [1.107, 7.35, 4.789], [9.956, 0.398, 4.597], [7.109, 1.893, 9.687], [8.47, 7.663, 8.621], [2.841, 7.558, 9.158], [5.082, 8.753, 10.614], [6.643, 6.486, 3.95], [2.276, 2.14, 7.586], [10.212, 2.529, 6.366], [1.539, 4.565, 3.73], [7.027, 7.311, 6.712], [4.759, 8.796, 7.568], [6.561, 0.327, 1.142], [4.86, 2.501, 5.855], [4.146, 0.156, 5.84], [7.038, 10.012, 9.72], [4.818, 3.57, 8.697], [0.622, 4.325, 6.588], [0.341, 6.851, 7.6]]}}, "run_times": ["melt and quench on the learned potential PET-MAD-S 1.6 (with VASP's single points, to correct its pressure), 6 runs (96 to 103 atoms): 6,271 to 9,327 s each on 4 vCPUs (AMD EPYC).", "r²SCAN+rVV10 relaxation in VASP, 6 runs (96 to 103 atoms): 266 to 814 s each on 16 vCPUs (AMD EPYC, Intel Xeon).", "r²SCAN response to a field in VASP, 4 runs (101 to 103 atoms): 828 to 2,192 s each on 16 vCPUs (AMD EPYC, Intel Xeon).", "r²SCAN+rVV10 force constants in VASP, 4 runs (101 to 103 atoms): 607 to 811 s each on 16 vCPUs (AMD EPYC).", "r²SCAN+rVV10 elastic constants in VASP, 6 runs (96 to 103 atoms): 601 to 1,449 s each on 16 vCPUs (AMD EPYC, Intel Xeon).", "HSE06 levels in VASP, 4 runs (101 to 103 atoms): 180 to 328 s each on 16 vCPUs (AMD EPYC, Intel Xeon).", "r²SCAN optical spectrum in VASP, 4 runs (101 to 103 atoms): 601 to 1,071 s each on 16 vCPUs (AMD EPYC, Intel Xeon)."]}